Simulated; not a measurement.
{"formula": "BaNbVO6", "space_group": "P3", "property": "spontaneous polarisation and its reversal", "method": {"name": "r²SCAN, by the Berry phase along a path from a relaxed non-polar structure, at 0 K", "program": "The DFT code, with our own scripts for that structure, the path, the branch and the barrier", "known_error": "In our tests on 22 ferroelectric phases, the polarisation at 0 K was typically 28% from the one measured at finite temperature and usually too high, by half or more in all five with barriers under 5 meV per atom. At worst it was 6.6 times the measured one in SrBi₂Ta₂O₉ and 3.5 times in Sn₂P₂S₆, or 1.9 and 2.3 times other published values, which we took up only after seeing those misses. No measurement tests the barrier or the field."}, "notes": ["The polarisation is the change from the reference, a non-polar structure halfway to the reversed crystal, on the one branch that the Berry phase follows over 5 points of a path from there to the crystal, which are interpolated and not relaxed. It is the charge that this route carries, and one that moves other atoms, or turns whole molecules, can give another size or the opposite sign.", "The reference was relaxed with its symmetry held, and is given with its own axes, origin and order of sites.", "The shifts of the crystal's sites run from the reference to the crystal, and are measured from the mean of the O atoms.", "The reference is the top of the path. Another route could be easier.", "The ideal field comes from the path's steepest slope of the energy against the polarisation, with the whole crystal turning over at once. Real crystals switch at far lower fields, by moving the walls between domains, if they don't break down first.", "Of four far references that were found, DFT was given only the one that a learned potential, PET-OMat, chose after relaxing each itself. No value here is the potential's.", "References were sought only in the crystal's primitive cell. An antipolar order that needs a larger cell wasn't tried, and could lie far lower, even below the crystal.", "The remaining notes are on the crystal's structure and ground state.", "In our tests on thirteen oxides of pentavalent V, the gap in r²SCAN was from 13% narrower than the measured one to 30% wider, and more often wider."], "caution": "Some of these results are doubtful; see the notes after them.", "values": {"spontaneous_polarisation_μC_per_cm2": 2.9, "switching_barrier_upper_bound_meV_per_atom": 29.5, "polar_well_depth_upper_bound_meV_per_atom": 29.5, "ideal_switching_field_upper_bound_MV_per_cm": 184, "its_components_along_the_axes_μC_per_cm2": {"c": 2.9}, "quanta_between_branches_μC_per_cm2": {"c": 68.3}, "shifts_along_the_polarisation_Å": {"Ba": -0.01, "Nb": -0.27, "V": 0.27, "O1": 0.01, "O2": -0.01}, "reference_band_gap_eV": 2.15, "reference_energy_above_the_crystal_meV_per_atom": 29.5, "reference_structure": {"space_group": "P312", "cell": {"a": 5.187, "c": 5.662}, "sites": [["Ba", "1a", 0, 0, 0], ["Nb", "1d", "1/3", "2/3", 0.5], ["V", "1f", "2/3", "1/3", 0.5], ["O", "6l", 0.412, 0.0144, 0.3045]]}}, "structure": {"cell": {"a": 5.203, "c": 5.691}, "sites": [["Ba", "1a", 0, 0, 0], ["Nb", "1b", "1/3", "2/3", 0.4543], ["V", "1c", "2/3", "1/3", 0.5493], ["O", "3d", 0.3961, 0.0156, 0.3083], ["O", "3d", 0.4084, 0.397, 0.6957]], "relaxed_in": "r²SCAN", "starting_structure": "a calculated one from the Alexandria database"}, "ground_state": {"method": "r²SCAN", "program": "dft", "energy_above_hull_meV_per_atom": 58, "magnetic_order": "none"}, "notes_on_the_results": {"notes": ["The path has a gap at every point that was calculated.", "The search went on to far references, which take a large shear, or a shift of over 1.2 Å for some atom or 0.56 Å as a root mean square, but any that DFT was given couldn't be relaxed, or changed too far as it relaxed."]}, "run_times": {"this_property": ["r²SCAN relaxation (9 atoms, 81 k-points, 5 steps): 10 s on 4 vCPUs (AMD EPYC).", "r²SCAN relaxation, 3 runs (9 atoms): from 12 s (90 k-points, 6 steps) to 19 s (80 k-points, 16 steps) on 16 vCPUs (AMD EPYC), summing to 45 s.", "r²SCAN single point (9 atoms, 7×7×7 k-mesh): 14 s on 4 vCPUs (AMD EPYC).", "r²SCAN single point with band energies, 3 runs (9 atoms, 81 k-points): from 10 s (bands at 16 k-points) to 16 s (bands at 66 k-points) on 4 vCPUs (AMD EPYC), summing to 37 s.", "r²SCAN single point with Berry-phase polarisation, 5 runs (9 atoms, 294 k-points): 13 to 16 s each on 4 vCPUs (AMD EPYC), summing to 69 s.", "The learned potential PET-OMat, screening of polarisation-switching paths (9 atoms, 4 paths): 24 s on 4 vCPUs (AMD EPYC).", "Together these used 22 vCPU-minutes."]}}